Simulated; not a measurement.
{"formula": "TaWB", "space_group": "Cmcm", "property": "surface energy and work function", "of": {"face": "(0 0 1)", "termination": "half a plane of TaWB, with TaWB at 1.58 Å beneath it as cut"}, "method": {"name": "r²SCAN on a slab", "program": "dft", "known_error": "In our r²SCAN tests, work functions were 0.2 eV too low on average and up to 0.7 (37 faces of 16 crystals), and five elements' mean surface energies within 21% of measurement; compounds' are untested."}, "notes": ["The surface stress is rough: in our test on one face of a metal, it went from 0.8 to 1.9 N/m with the mesh and the thickness.", "The cut leaves half of one plane on each side, and a face that ends in a whole plane can have very different values.", "The cut breaks 20.6 Ta–W (2.84 to 3.19 Å), 16.5 Ta–B (2.39 Å), 16.5 W–W (2.71 to 3.17 Å), 12.4 Ta–Ta (3.01 to 3.17 Å) and 4.1 B–B (1.90 Å) bonds per nm², for the two new faces together.", "The slab is bare and stoichiometric. A learned potential (PET-OMat) chose its cut and starting positions, from which r²SCAN relaxed it. A reconstruction may have been missed, and no other thickness was tried.", "The values leave out spin–orbit coupling."], "values": {"surface_energy_J_per_m2": 4.04, "work_function_eV": 3.99, "tensile_surface_stress_averaged_over_directions_N_per_m": 3.6, "outer_atoms_move_out_from_slab_middle_A": {"W": -0.19, "B": -0.19, "Ta": -0.16}}, "structure": {"cell": {"a": 3.253, "b": 14.91, "c": 3.17}, "sites": [["Ta", "4c", 0, 0.0858, 0.25], ["W", "4c", 0, 0.2997, 0.25], ["B", "4c", 0, 0.4649, 0.25]], "relaxed_in": "r²SCAN", "starting_structure": "a calculated one from the Alexandria database", "slab": {"atoms": 60, "thickness_A": 15.9, "surface_cell": {"a": 3.25, "b": 14.91, "gamma": 90.0}}}, "ground_state": {"method": "r²SCAN", "program": "dft", "energy_above_hull_meV_per_atom": 21, "magnetic_order": "none"}, "notes_on_the_results": {"notes": ["Another cut of this face gives 4.0 J/m².", "The remaining notes are on the crystal's structure and ground state.", "Spin–orbit coupling takes the ground state's density of states at the Fermi level from 0.29 to 0.23 per eV per atom."]}, "run_times": {"this_property": ["The learned potential PET-OMat, first guess at the structure, which DFT may not use (6 atoms): 9 s on 4 vCPUs (AMD EPYC).", "The learned potential PET-OMat, screening and relaxations of candidate slabs, 4 runs (at most 112 atoms): from 27 s (1 face) to 2.9 min (14 faces) on 16 vCPUs (AMD EPYC), summing to 4.5 min.", "r²SCAN relaxation in a fixed cell (12 atoms, 144 k-points, cell with vacuum, 6 steps): 17 s on 16 vCPUs (Intel Xeon).", "r²SCAN single point, 9 runs: from 9 s (12 atoms, 1,428 k-points) to 3.1 min (60 atoms, 72 k-points, cell with vacuum) on 16 vCPUs, summing to 10 min.", "r²SCAN single point (6 atoms, 2,754 k-points): 46 s on 4 vCPUs (Intel Xeon Platinum 8259CL).", "r²SCAN relaxation in a fixed cell, 4 runs (cell with vacuum): from 62 s (30 atoms, 60 k-points, 6 steps) to 3.9 min (60 atoms, 36 k-points, 7 steps) on 16 vCPUs, summing to 8.3 min.", "Together these used 6.3 vCPU-hours.", "These runs were for 5 cuts of its faces together."]}}